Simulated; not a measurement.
{"formula": "Cu2HgGeSeS3", "space_group": "Cm", "property": "point defect", "of": {"defect": "Cu vacancy"}, "method": {"name": "r²SCAN supercell at one k-point, searched from several starting structures in PBEsol, corrected for its size, and set against HSE06's band edges", "program": "VASP 6.6.1, with our DFT code for the band edges and the permittivity, and pydefect 0.10.1 for the correction"}, "notes": ["The remaining notes are on the crystal's structure and ground state.", "r²SCAN puts Cu's and Ag's filled d levels too high, so such a compound's gap is typically 0.6 to 1.1 eV too narrow, and can close."], "caution": "Some of these results are doubtful; see the notes after them.", "structure": {"cell": {"a": 7.894, "b": 7.877, "c": 6.596, "beta": 126.21}, "sites": [["Cu", "4b", 0, 0.2351, 0], ["Hg", "2a", 0.4911, 0, 0.4839], ["Ge", "2a", 0.9815, 0, 0.4806], ["Se", "2a", 0.3548, 0, 0.7649], ["S", "2a", 0.8938, 0, 0.7505], ["S", "4b", 0.3546, 0.2751, 0.2156]], "relaxed_in": "r²SCAN", "starting_structure": "a calculated one from the Open Quantum Materials Database"}, "values": {"host_band_gap_eV": 0.94, "stable_charges": [0, -1], "transition_levels": [{"charges": "0/-1", "above_valence_band_eV": 0.04, "below_conduction_band_eV": 0.9, "kind": "shallow acceptor"}], "formation_energy_with_fermi_level_at_valence_band_top_eV": {"0": 0.75, "-1": 0.79}, "formation_energy_with_fermi_level_in_mid_gap_eV": 0.32, "growth_for_these_energies": {"favours_the_defect": "most", "chemical_potentials_from_elements_at_0_K_eV": {"Cu": -0.35}, "in_equilibrium_with": ["the phases into which the crystal would decompose, in its place", "elemental Ge", "solid GeS₂ from the Materials Project", "solid Cu₅Ge₂S₇ (structure by analogy)"]}}, "ground_state": {"method": "r²SCAN", "program": "our DFT code", "energy_above_hull_meV_per_atom": 24, "magnetic_order": "none"}, "notes_on_the_results": {"notes": ["Charges from +1 to −1 were calculated, in a supercell of 48 atoms whose images lie 10.3 Å apart. There, at one mean-value k-point, away from Γ, VASP relaxed six defect structures with PBEsol, and then, with r²SCAN, the best at each charge that the defect held. A relaxation stops, often at its first step in the second functional, once it is predicted to gain under 4 meV more in the first or 8 meV in the second, and that gain is counted. One that runs out of steps may have up to 50 meV left. The size correction (after Kumagai and Oba) uses a static permittivity of 12.9 to 16.3 by axis, from our DFT code's perturbation theory with r²SCAN. That functional gives this crystal a direct gap of only 0.24 eV, so the permittivity is a rough one, from a coarse k-mesh that avoids the points of high symmetry.", "Aligned by the mean electrostatic potential, HSE06's valence-band top lies 0.58 eV below r²SCAN's, and its conduction-band bottom 0.12 eV above r²SCAN's, whose gap is 0.24 eV with the supercell's settings. These values leave out spin–orbit coupling, which hardly changes the ground state's gap. Unless it is said below, a deep level stays put while those edges move, so its depth changes by that edge's shift.", "The level (0/−1) is shallow: no deeper state of its hole was found by a search that began in PBEsol, and a hydrogen-like model with a calculated band mass of 0.68 free-electron masses binds it by roughly 0.043 eV.", "At a charge of −1, its 3 nearest S (at first 2.29 Å away) move about 0.05 Å inwards, and its nearest Se (at first 2.44 Å away) moves about 0.15 Å inwards.", "These energies put the crystal 24 meV per atom above its competing phases of other formulas, which is within the functional's error, so it is taken as level with them, which narrows the chemical potentials' range or fixes them.", "With the Fermi level less than 0.15 eV below the conduction-band bottom its energy is below zero, so it would form until it had pushed the Fermi level back."], "on_the_method": {"known_error": "This sort of defect wasn't checked systematically, but donors' levels deeper than 0.1 eV were 0.4 eV from measured ones on average, and anion vacancies' 0.6 eV; formation energies were 0.5 eV off for Schottky and Frenkel pairs, nearly all in halides, and a like calculation of neutral oxygen vacancies was 0.8 eV off."}}, "run_times": {"this_property": ["Our DFT code, r²SCAN single point (8 atoms, 60 k-points): 10 s on 4 vCPUs (AMD EPYC).", "Our DFT code, HSE06 single point with band energies, 2 runs (8 atoms, 100 k-points): 84 s (bands at 3 k-points) and 1.8 min (bands at 5 k-points) on 16 vCPUs (AMD EPYC).", "Our DFT code, HSE06 single point (8 atoms, 100 k-points): 56 s on 16 vCPUs (AMD EPYC).", "Our DFT code, r²SCAN single point with band energies (8 atoms, 128 k-points, bands at 4 k-points): 15 s on 4 vCPUs (AMD EPYC).", "Our DFT code, r²SCAN DFPT permittivity and Born charges with their ground state (8 atoms, 60 k-points): 2.8 min on 16 vCPUs (AMD EPYC).", "Our DFT code, r²SCAN DFPT Γ-point phonons with their ground state (8 atoms, 60 k-points): 13 min on 16 vCPUs (AMD EPYC).", "pydefect, finite-size charge corrections, 5 runs: 2 to 3 s each on 4 vCPUs (AMD EPYC), summing to 13 s.", "Its runs, timed or not, include those on the perfect crystal, and any on an element, but not those behind its hull of competing phases."]}}